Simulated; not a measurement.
{"formula": "La6HfO12", "space_group": "R-3", "property": "magnetic moments under pressure", "method": {"name": "r²SCAN, from cells of slightly less and more volume with the shape and atoms relaxed, at 0 K", "program": "dft", "known_error": "In our tests of r²SCAN on three strongly magnetic metals, the net moment's fall with pressure was within 12% of the measured one in two of them, but three times too small in YFe₂, and in 29 crystals whose d ln m/d ln V was 1 or more, another meta-GGA found no magnetic order in half, and typically differed by a factor of two in the rest."}, "notes": ["The values leave out spin–orbit coupling.", "The remaining notes are on the crystal's structure and ground state.", "Without a U, r²SCAN can turn an insulating oxide or halide with moments into a metal.", "r²SCAN can give a metal moments that are too large, or that the real one lacks, and can choose the wrong order."], "caution": "Some of these results are doubtful; see the notes after them.", "structure": {"cell": {"a": 10.412, "c": 9.898}, "sites": [["La", "18f", 0.0568, 0.2631, 0.657], ["Hf", "3a", 0, 0, 0], ["O", "18f", 0.0427, 0.2278, 0.4029], ["O", "18f", 0.0408, 0.1935, 0.8939]], "relaxed_in": "r²SCAN", "starting_structure": "a calculated one from the Alexandria database"}, "values": {"log_moment_slope_with_log_volume": 0.23, "hydrostatic_bulk_modulus_GPa": 133}, "ground_state": {"method": "r²SCAN", "program": "dft", "energy_above_hull_meV_per_atom": 96, "magnetic_order": "ferromagnetic"}, "notes_on_the_results": {"notes": ["With 2% less and more volume (steps of 0.02 in ln V), and the shape and atoms relaxed, in the same magnetic order, the pressure changes by +2.78 and −2.54 GPa, which is a bulk modulus of 133 GPa. Each 1% of volume changes a by 0.34% and c by 0.33%.", "The integral of the spin density's size, which is 0.12 μB per atom, changes by −0.45% when squeezed and by +0.46% when stretched, so d ln m/d ln V is 0.23. The net moment doesn't change.", "Its elastic constants didn't settle whether the structure is mechanically stable, and these results are for it with its symmetry kept.", "The remaining notes are on the crystal's structure and ground state.", "The ground state's Fermi level lies about 0.2 eV below a gap of about 4.5 eV, with 2 holes between them for every 19 atoms."]}, "run_times": {"this_property": ["r²SCAN relaxation in a fixed cell, 5 runs (19 atoms, 7×7×7 k-mesh, spin-polarised): from 32 s (2 steps) to 64 s (4 steps) on 16 vCPUs (AMD EPYC), summing to 3.9 min."]}}